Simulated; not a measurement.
{"formula": "Bi2ZnO4", "space_group": "C2/m", "property": "lattice thermal conductivity", "of": {"temperature_K": 300}, "method": {"name": "the phonons' Boltzmann equation with three-phonon, four-phonon and isotope scattering, and wave-like tunnelling between branches, on forces from r²SCAN+rVV10", "program": "The DFT code, phono3py 4.13 and FourPhonon 1.3, with our own scripts for the force constants", "known_error": "In our tests near 300 K, some in PBEsol, crystals that were too anharmonic for this method or had imaginary modes came out at 0.3 to 4 times the measured value."}, "notes": ["The crystal is taken as perfectly ordered, and any mixing of its elements on one kind of site, as in a solid solution, would usually lower the conductivity, and greatly if their masses differ widely.", "Wavevectors q are in the reciprocal axes of the conventional cell.", "The vibrations are calculated without spin–orbit coupling, which can shift them with such heavy atoms.", "The remaining notes are on the crystal's structure and ground state.", "The gap of an oxide of Zn, Cd, In or tetravalent Sn in r²SCAN+rVV10 is often half the real one."], "caution": "Some of these results are doubtful; see the notes after them.", "values": {"conductivity_W_per_m_K": null}, "structure": {"cell": {"a": 10.231, "b": 3.401, "c": 6.598, "beta": 116.24}, "sites": [["Bi", "4i", 0.1994, 0, 0.7242], ["Zn", "2a", 0, 0, 0], ["O", "4i", 0.17, 0, 0.3027], ["O", "4i", 0.3763, 0, 0.0579]], "relaxed_in": "r²SCAN+rVV10", "starting_structure": "a calculated one from the Alexandria database"}, "ground_state": {"method": "r²SCAN+rVV10", "program": "dft", "energy_above_hull_meV_per_atom": 57, "magnetic_order": "none"}, "notes_on_the_results": {"notes": ["The conductivity isn't settled, since at 300 K the calculated widths of its phonons are on average 19.2% of their frequencies, counting none as over 100%, and we trust this perturbation theory only up to 8%. Without four-phonon scattering, whose calculated rates are unsure once they are so high, the mean width would be 12.3%. The fitted force constants give no imaginary phonon.", "The solution itself came to 1.41 W/(m K), as a mean over directions. That and the figures below may be far off, and count as no values. In our tests, crystals that were too anharmonic mostly came out at 0.4 to 0.9 times their measured conductivities, but CuI at 4 times. The force constants were fitted to the forces in 206 randomly displaced supercells, with Born charges found by perturbation theory with r²SCAN.", "By direction, the solution came to 1.32 W/(m K) along a, 1.63 along b and 1.36 along c, and its principal values are 1.20, 1.39 and 1.63. The lowest lies 26° from the normal to b and c.", "The heat capacity is 2.39 MJ/(m³ K). In displacements as large as classical thermal motion's, the cubic forces are 15% of the harmonic ones. The strongest bonds set that figure, which says little of a loosely held atom. Over all the modes, most of which carry little heat, the phonons' widths are on average 19.2% of their frequencies, and would be 12.3% without four-phonon scattering. Four-phonon collisions make 28% of the scattering of those that carry the heat.", "Half of the heat is carried by phonons below 46 cm⁻¹, and nine tenths below 388, in a spectrum that reaches 581. Half is carried by free paths of over 2.6 nm, in modes that hold 1.8% of the heat capacity. Half is carried by phonons that are faster than 2.3 km/s, and half by those that live longer than 1.4 ps. These medians follow whichever modes still carry the heat, so more scattering can raise them.", "By frequency, in steps of 50 cm⁻¹ from zero, the shares of the heat are 53, 15, 5, 2, 4, 5, 3, 4, 3 and 2%, with 3% above 500. By branch, counted from the lowest at each wavevector, the first 6 carry 13, 29, 20, 4, 2 and 4%, and the other 15 together 29%.", "These are the 8 modes with the largest shares of the heat on this mesh of 1,530 wavevectors, each with its number of equivalent wavevectors, its frequency, speed and lifetime, and their joint share: branch 2 at q = (0, 0, 1/9), ×2, 14 cm⁻¹, 2.8 km/s, 60 ps, 5.0%; branch 3 at q = (0, 0, 1/9), ×2, 21 cm⁻¹, 3.6 km/s, 29 ps, 4.1%; branch 2 at q = (0, 1/17, 0), ×2, 11 cm⁻¹, 2.0 km/s, 64 ps, 2.5%; branch 3 at q = (1/5, 0, 0), ×2, 27 cm⁻¹, 3.5 km/s, 14 ps, 2.0%; branch 3 at q = (1/5, 0, −1/9), ×2, 27 cm⁻¹, 3.8 km/s, 10 ps, 1.8%; branch 2 at q = (1/5, 1/17, 0), ×4, 22 cm⁻¹, 2.3 km/s, 17 ps, 1.7%; branch 3 at q = (0, 1/17, 1/9), ×4, 32 cm⁻¹, 3.8 km/s, 6.3 ps, 1.6%; branch 2 at q = (1/5, 0, 0), ×2, 12 cm⁻¹, 2.2 km/s, 27 ps, 1.5%. The modes nearest Γ also stand for the longer waves that the mesh misses, so their shares, and those of the lowest frequencies, depend on the mesh. The four-phonon rates are sampled at random, so the lifetime and share of a mode that is scattered mostly that way can be far off.", "It would be 32% higher without four-phonon scattering, the same with one isotope of each element, and 1% lower by relaxation times, which treat every collision as resisting the flow. Tunnelling between modes gives 37% of it, or 0.52 W/(m K), which is left out of the shares of the heat above. Our own correction for the longest sound waves, which phono3py's mesh samples poorly, gives 8% of the conductivity. In grains of 100 nm, whose walls scatter every phonon, it is 1.27 W/(m K), or 90% as much. That includes 0.52 W/(m K) of tunnelling, which was calculated again with the walls' scattering added to the modes' widths. Of the heat in those grains, tunnelling aside, half is carried below 58 cm⁻¹ and nine tenths below 404, and the lowest three branches carry 54%. With tunnelling, the conductivity within such a grain is 1.17 W/(m K) along a, 1.54 along b and 1.19 along c. Tunnelling isn't calculated again for the mean values without four-phonon scattering and with one isotope of each element, but is held at 0.52 W/(m K).", "By the fitted force constants, the lowest optical mode at Γ is 56 cm⁻¹, moving the atoms mostly along b, with 84% of its kinetic energy on Zn; and the lowest mode of the waves that double the cell, at q = (1, 0, 1/2), is 27 cm⁻¹, moving the atoms mostly along b, with 62% of its kinetic energy on Bi and 36% on Zn. Under 40 cm⁻¹ the fit can be off by tens of cm⁻¹, and can hide a weak instability. A mode can be low because its atoms are heavy, so these shares needn't show which atom is held most loosely.", "At 300 K its phonons are strongly damped. Heat then also shifts their frequencies, which is left out, and can change the value by a third or more.", "A separate calculation of its harmonic spectrum, by frozen waves, found no imaginary mode at its own wavevectors.", "The remaining notes are on the crystal's structure and ground state.", "The crystal's relaxation moved far from the starting structure.", "The crystal's relaxation began in space group C2/c with 14 atoms in the primitive cell, and ended within 0.03 Å of the higher symmetry of space group C2/m."]}, "run_times": {"this_property": ["Drawing of randomly displaced supercells: 1 s on 4 vCPUs (Intel Xeon).", "r²SCAN+rVV10 single point, 196 runs: from 7 s (21 atoms, 2×2×2 k-mesh) to 34 s (35 atoms, 8 k-points) on 4 vCPUs, summing to 46 min.", "r²SCAN+rVV10 single point, 14 runs (35 atoms): from 5 s to 13 s (both of those: 12 k-points) on 16 vCPUs (AMD EPYC), summing to 2.1 min.", "r²SCAN DFPT permittivity and Born charges with their ground state (7 atoms, 160 k-points, further k-points of its own for the field's response): 15 s on 4 vCPUs (AMD EPYC 9R45).", "phono3py and FourPhonon, phonon Boltzmann transport with three-phonon scattering and randomly sampled four-phonon processes, after a fit of force constants to given forces (7 atoms, 1,530 three-phonon q-points): 6.2 min on 16 vCPUs (AMD EPYC).", "Together these used 5.3 vCPU-hours."]}}